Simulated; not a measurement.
{"formula": "ZrCr2Al5", "space_group": "I4/mmm", "property": "magnetic moments under pressure", "method": {"name": "r²SCAN, from cells of slightly less and more volume with the shape and atoms relaxed, at 0 K", "program": "dft", "known_error": "In our tests of r²SCAN on three strongly magnetic metals, the net moment's fall with pressure was within 12% of the measured one in two of them, but three times too small in YFe₂, and in 29 crystals whose d ln m/d ln V was 1 or more, another meta-GGA found no magnetic order in half, and typically differed by a factor of two in the rest."}, "notes": ["The remaining notes are on the crystal's structure and ground state.", "r²SCAN puts the magnetic metals Cr, Fe and Co too low in energy beside many of their compounds, so one that has been made can seem unstable, most of all where that element is among its competing phases.", "r²SCAN can give a metal moments that are too large, or that the real one lacks, and can choose the wrong order."], "structure": {"cell": {"a": 4.053, "c": 15.437}, "sites": [["Zr", "2a", 0, 0, 0], ["Cr", "4e", 0, 0, 0.2446], ["Al", "2b", 0, 0, 0.5], ["Al", "8g", 0, 0.5, 0.1368]], "relaxed_in": "r²SCAN", "starting_structure": "a calculated one from the Alexandria database"}, "values": {"log_moment_slope_with_log_volume": 0.88, "hydrostatic_bulk_modulus_GPa": 107}, "ground_state": {"method": "r²SCAN", "program": "dft", "energy_above_hull_meV_per_atom": 51, "magnetic_order": "antiferromagnetic"}, "notes_on_the_results": {"notes": ["With 2% less and more volume (steps of 0.02 in ln V), and the shape and atoms relaxed, in the same magnetic order, the pressure changes by +2.23 and −2.05 GPa, which is a bulk modulus of 107 GPa. Each 1% of volume changes a by 0.32% and c by 0.36%.", "The integral of the spin density's size, which is 0.96 μB per atom, changes by −1.79% when squeezed and by +1.73% when stretched, so d ln m/d ln V is 0.88.", "The remaining notes are on the crystal's structure and ground state.", "The crystal's relaxation began in space group C2/m with 8 atoms in the primitive cell, and ended within 0.03 Å of the higher symmetry of space group I4/mmm."]}, "run_times": {"this_property": ["r²SCAN relaxation in a fixed cell, 9 runs (8 atoms, 845 k-points, spin-polarised): from 25 s (1 step) to 90 s (4 steps) on 16 vCPUs (Intel Xeon), summing to 7.3 min."]}}